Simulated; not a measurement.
{"formula": "CaRu2P2", "space_group": "I4/mmm", "property": "band gap", "method": {"name": "HSE06, without phonons or spin–orbit coupling", "program": "dft", "known_error": "In our tests HSE06 closed several narrow gaps, of up to 0.3 eV, and an optical one of 0.75 eV. A zero can also be false where the real crystal has a lower symmetry."}, "structure": {"cell": {"a": 4.046, "c": 9.887}, "sites": [["Ca", "2a", 0, 0, 0], ["Ru", "4d", 0, 0.5, 0.25], ["P", "4e", 0, 0, 0.365]], "relaxed_in": "r²SCAN", "starting_structure": "a calculated one from the Materials Project"}, "values": {"band_gap_eV": 0.0}, "ground_state": {"method": "r²SCAN", "program": "dft", "energy_above_hull_meV_per_atom": 0, "band_gap_eV": 0.0, "magnetic_order": "none"}, "run_times": {"this_property": ["HSE06 single point with band energies (5 atoms, 243 k-points, bands at 7 k-points): 53 s on 16 vCPUs (AMD EPYC)."]}}